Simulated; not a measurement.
{"formula": "SrAg3Ge2", "space_group": "C2/m", "property": "optical response and colour of a metal", "method": {"name": "r²SCAN", "program": "dft", "known_error": "In our tests on 21 metals, its reflectance near 633 nm missed the measured one by 4 percentage points in the median, but by 19 to 28 in copper, TiN and AuAl₂, and in an earlier test by 38 in VN."}, "notes": ["The spectrum is that of independent particles, without local fields or spin–orbit coupling. The free electrons' damping isn't calculated, but taken as 0.1 eV. The transitions between bands are smeared by 0.1 eV, and their lifetimes, which would smooth peaks and dips, are left out.", "A reflectance is a flat surface's at normal incidence, and the colour is that of its mirror reflection in daylight. They and ε are means over polarisations. The film is free-standing and has that mean ε, and the sunlight is AM1.5G. The sphere is far smaller than the wavelength, and a value for a range is a mean over photon energy.", "r²SCAN puts the filled d bands of Ag too high, so any transitions from them begin too low, in a true metal by some tenths of an eV.", "The lowest plasmon is taken as the first energy at which ε₁ rises through zero with an ε₂ under 2, or under 5 if that zero is sharp. The strongest peak of energy loss can lie far higher. Over 8 eV ε₁ often grazes zero, so the plasmon can be many eV wide, and another zero could have counted. Its energy hasn't been tested against measurement."], "structure": {"cell": {"a": 16.424, "b": 4.33, "c": 7.894, "beta": 114.94}, "sites": [["Sr", "4i", 0.1507, 0, 0.0687], ["Ag", "4i", 0.0427, 0, 0.3736], ["Ag", "4i", 0.3158, 0, 0.5559], ["Ag", "4i", 0.404, 0, 0.3153], ["Ge", "4i", 0.1928, 0, 0.692], ["Ge", "4i", 0.4816, 0, 0.835]], "relaxed_in": "r²SCAN", "starting_structure": "a calculated one from the Alexandria database"}, "values": {"unscreened_plasma_energy_of_free_electrons_eV": 3.98, "least_unscreened_plasma_energy_over_polarisations_eV": 3.12, "polarisation_of_plasmon_and_onset": "in the direction in which the crystal conducts best", "lowest_plasmon_eV": 12.08, "interband_onset_eV": null, "reflectance_percent": {"450 nm": 41, "550 nm": 44, "633 nm": 49, "650 nm": 50}, "permittivity_at_633_nm": {"ε1": -1.7, "ε2": 11}, "interband_ε2": {"0.5 eV": 72, "0.75 eV": 31, "1 eV": 20, "1.25 eV": 16, "1.5 eV": 14, "2 eV": 11, "3 eV": 9.8, "5 eV": 6.8}, "plasmonic_quality_−ε1/ε2_at_633_nm": 0.15, "colour_CIELAB": {"L*": 73, "a*": 3, "b*": 4, "C*": 5}, "sunlight_absorbed_by_an_opaque_piece_percent": 43, "daylight_through_a_10_nm_film_percent": 39, "width_of_hyperbolic_range_eV": 0.0, "absorption_of_a_small_sphere_in_water_um2_per_um3": {"400 to 700 nm": 23, "700 to 1350 nm": 8.2}, "mean_interband_ε2_from_800_to_2500_nm": 26}, "ground_state": {"method": "r²SCAN", "program": "dft", "energy_above_hull_meV_per_atom": 76, "magnetic_order": "none"}, "notes_on_the_results": {"notes": ["The free electrons' plasma energy is 3.98 eV (4.8 along b, 3.8 at 30° from a and 3.1 at 55° from c). The plasmon is given for light polarised in the direction in which the crystal conducts best. That polarisation's ε₁ first rises through zero at 2.39 eV, but with an ε₂ of 8.4 that is too damped to count as a plasmon. The lowest zero that is sharp, or has little loss, is the plasmon at 12.08 eV.", "For light polarised in the direction in which the crystal conducts best, the ε₂ of the transitions between bands is already over 1 at 0.3 eV, the lowest energy that is looked at, so no onset is given. A clear window, in which it stays under 1 just above the plasmon, is looked for only where the plasmon lies under 5 eV.", "At 633 nm, by axis, ε is −5.0 + 11i at 25° from c, −1.6 + 8.2i along b and 1.6 + 15i at 50° from a. Depending on the polarisation, the reflectance runs from 44 to 55%, a contrast of 12 points by the unrounded values.", "The absorption of a small sphere of it in water has no strong, clear peak between 0.5 and 5 eV, but rises to 75 μm² per μm³ by 5 eV. The sphere's plasmon needs ε₁ near −3.5 and a small ε₂.", "From 2.83 eV to 4.48 eV, ε₁ is negative for one polarisation and positive for another, and that is the widest of several such stretches. But to count as hyperbolic it has to be larger in size than ε₂ in both, and no such range is 0.05 eV wide. Within that stretch it comes nearest at 3.32 eV, where ε is −2.8 + 11i at 4° from c and 2.0 + 8.4i along b."]}, "run_times": {"this_property": ["r²SCAN single point with independent-particle optics (12 atoms, 240 k-points, 60-point k-mesh for the optics, 180 bands, k·p interpolation between the k-points): 37 s on 16 vCPUs (AMD EPYC)."]}}